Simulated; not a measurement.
{"series": "The ions of Pd(acac)X, in the gas", "what_changes": "the ligand X", "about": "These values are gathered from the members' own records, and the series may have further members that aren't given here. A pair of members is compared in the methods that have both. The methods disagree on it if two put it in opposite orders, each by more than any stated margin, and it's otherwise too close to tell if one is within that margin. Signs are counted likewise. A percentage is null where the mean size is within the margin. Agreement between methods doesn't show that they're right.", "quantities": [{"quantity": "the vertical ionisation energy, in eV", "methods_and_checks": ["Single points in PySCF, in a triple-zeta basis with diffuse functions (quadruple zeta for CCSD(T)), on ωB97X-D3(BJ) structures, with a shared spin–orbit shift and, unless the value is vertical, zero-point energy. A member may never have been made. The check that follows covers only the members that are marked as within it. On 24 measured vertical ionisation energies of transition metals' compounds (d⁰ and d¹⁰ halides and oxides, metallocenes and two carbonyls), ωB97M-V is off by a mean of 0.22 eV (2.3%), which passes the limit of 5% that was set beforehand, as do its trends."], "members": [{"member": "PdH(acac) (X = H)", "ωB97M-V": 8.46, "PBE0-D3(BJ)": 8.39, "r²SCAN-D4": 8.28, "B2GP-PLYP-D3(BJ)": 8.57}, {"member": "PdF(acac) (X = F)", "ωB97M-V": 9.08, "PBE0-D3(BJ)": 8.85, "r²SCAN-D4": 8.48, "B2GP-PLYP-D3(BJ)": 9.21}, {"member": "Pd(NH2)(acac) (X = NH2, amido)", "note": "In the reference determinant of B2GP-PLYP-D3(BJ), Pd(NH2)(acac)⁺ at the neutral's structure is a mixture of spins (⟨S²⟩ is 0.97, against 0.75 for a pure doublet), which makes B2GP-PLYP-D3(BJ) less sure.", "ωB97M-V": 8.33, "PBE0-D3(BJ)": 8.05, "r²SCAN-D4": 7.84, "B2GP-PLYP-D3(BJ)": 8.43}, {"member": "Pd(acac)2 (X = acac, acetylacetonato)", "ωB97M-V": 8.12, "PBE0-D3(BJ)": 7.65, "r²SCAN-D4": 7.33, "B2GP-PLYP-D3(BJ)": 8.19}], "agreement": {"margin": 0.05, "all methods": {"on_each_member's_sign": {"agree": 4, "disagree": 0}, "on_each_pair's_order": {"agree": 6, "disagree": 0}}, "PBE0-D3(BJ) against ωB97M-V": {"on_each_member's_sign": {"agree": 4, "disagree": 0}, "on_each_pair's_order": {"agree": 6, "disagree": 0}, "mean_difference": -0.262, "mean_absolute_difference_as_percent_of_the_mean_size": 3.1, "mean_absolute_difference_in_changes_between_members_as_percent_of_their_mean_size": 41.5}, "r²SCAN-D4 against ωB97M-V": {"on_each_member's_sign": {"agree": 4, "disagree": 0}, "on_each_pair's_order": {"agree": 6, "disagree": 0}, "mean_difference": -0.515, "mean_absolute_difference_as_percent_of_the_mean_size": 6.1, "mean_absolute_difference_in_changes_between_members_as_percent_of_their_mean_size": 64.5}, "B2GP-PLYP-D3(BJ) against ωB97M-V": {"on_each_member's_sign": {"agree": 4, "disagree": 0}, "on_each_pair's_order": {"agree": 6, "disagree": 0}, "mean_difference": 0.103, "mean_absolute_difference_as_percent_of_the_mean_size": 1.2, "mean_absolute_difference_in_changes_between_members_as_percent_of_their_mean_size": 6.3}}}, {"quantity": "the adiabatic ionisation energy, in eV", "methods_and_checks": ["Single points in PySCF, in a triple-zeta basis with diffuse functions (quadruple zeta for CCSD(T)), on ωB97X-D3(BJ) structures, with a shared spin–orbit shift and, unless the value is vertical, zero-point energy. A member may never have been made. Each ion has the lowest form that any start reached. Other isomers weren't searched for, and may lie lower. The check that follows covers only the members that are marked as within it. On 23 measured adiabatic ionisation energies of transition metals' compounds (small oxides, carbonyls, Cp compounds and three monofluorides), ωB97M-V is off by a mean of 0.22 eV (2.9%), which passes the limit of 5% that was set beforehand, as do its trends."], "members": [{"member": "PdH(acac) (X = H)", "note": "PdH(acac)⁺ has 1 stretched or broken Pd–H bond (2.93 Å) and 1 new O–H contact at a bonding distance (0.97 Å). So this value isn't comparable with an intact ion's.", "ωB97M-V": 6.46, "PBE0-D3(BJ)": 6.6, "r²SCAN-D4": 7.01, "B2GP-PLYP-D3(BJ)": 6.66}, {"member": "PdF(acac) (X = F)", "ωB97M-V": 8.7, "PBE0-D3(BJ)": 8.66, "r²SCAN-D4": 8.51, "B2GP-PLYP-D3(BJ)": 8.85}, {"member": "Pd(NH2)(acac) (X = NH2, amido)", "ωB97M-V": 7.54, "PBE0-D3(BJ)": 7.32, "r²SCAN-D4": 7.16, "B2GP-PLYP-D3(BJ)": 7.55}, {"member": "Pd(acac)2 (X = acac, acetylacetonato)", "note": "In r²SCAN-D4 the adiabatic ionisation energy is above the vertical one, by up to 0.12 eV in electronic energy, which a method's own lowest structures and states couldn't give. These are single points on ωB97X-D3(BJ)'s, so at least one of the two values is poor there.", "ωB97M-V": 7.83, "PBE0-D3(BJ)": 7.64, "r²SCAN-D4": 7.4, "B2GP-PLYP-D3(BJ)": 7.88}], "agreement": {"margin": 0.05, "all methods": {"on_each_member's_sign": {"agree": 4, "disagree": 0}, "on_each_pair's_order": {"agree": 6, "disagree": 0}}, "PBE0-D3(BJ) against ωB97M-V": {"on_each_member's_sign": {"agree": 4, "disagree": 0}, "on_each_pair's_order": {"agree": 6, "disagree": 0}, "mean_difference": -0.0775, "mean_absolute_difference_as_percent_of_the_mean_size": 1.9, "mean_absolute_difference_in_changes_between_members_as_percent_of_their_mean_size": 17.5}, "r²SCAN-D4 against ωB97M-V": {"on_each_member's_sign": {"agree": 4, "disagree": 0}, "on_each_pair's_order": {"agree": 6, "disagree": 0}, "mean_difference": -0.112, "mean_absolute_difference_as_percent_of_the_mean_size": 5.1, "mean_absolute_difference_in_changes_between_members_as_percent_of_their_mean_size": 44.7}, "B2GP-PLYP-D3(BJ) against ωB97M-V": {"on_each_member's_sign": {"agree": 4, "disagree": 0}, "on_each_pair's_order": {"agree": 6, "disagree": 0}, "mean_difference": 0.103, "mean_absolute_difference_as_percent_of_the_mean_size": 1.3, "mean_absolute_difference_in_changes_between_members_as_percent_of_their_mean_size": 9.6}}}, {"quantity": "the adiabatic electron affinity, in eV", "methods_and_checks": ["Single points in PySCF, in a triple-zeta basis with diffuse functions (quadruple zeta for CCSD(T)), on ωB97X-D3(BJ) structures, with a shared spin–orbit shift and, unless the value is vertical, zero-point energy. A member may never have been made. Each ion has the lowest form that any start reached. Other isomers weren't searched for, and may lie lower. The check that follows covers only the members that are marked as within it. On 36 measured adiabatic electron affinities of transition metals' compounds (mostly oxides and carbonyls, with only two halides), ωB97M-V is off by a mean of 0.20 eV (9.8%), which passes the limit of 12% that was set beforehand, as do its trends."], "members": [{"member": "PdH(acac) (X = H)", "ωB97M-V": 1.71, "PBE0-D3(BJ)": 1.63, "r²SCAN-D4": 1.6, "B2GP-PLYP-D3(BJ)": 1.62}, {"member": "PdF(acac) (X = F)", "ωB97M-V": 2.31, "PBE0-D3(BJ)": 2.13, "r²SCAN-D4": 1.98, "B2GP-PLYP-D3(BJ)": 2.29}, {"member": "Pd(NH2)(acac) (X = NH2, amido)", "ωB97M-V": 1.62, "PBE0-D3(BJ)": 1.46, "r²SCAN-D4": 1.35, "B2GP-PLYP-D3(BJ)": 1.51}, {"member": "Pd(acac)2 (X = acac, acetylacetonato)", "ωB97M-V": 1.17, "PBE0-D3(BJ)": 0.97, "r²SCAN-D4": 0.78, "B2GP-PLYP-D3(BJ)": 1.06}], "agreement": {"margin": 0.05, "all methods": {"on_each_member's_sign": {"agree": 4, "disagree": 0}, "on_each_pair's_order": {"agree": 6, "disagree": 0}}, "PBE0-D3(BJ) against ωB97M-V": {"on_each_member's_sign": {"agree": 4, "disagree": 0}, "on_each_pair's_order": {"agree": 6, "disagree": 0}, "mean_difference": -0.155, "mean_absolute_difference_as_percent_of_the_mean_size": 9.1, "mean_absolute_difference_in_changes_between_members_as_percent_of_their_mean_size": 10.8}, "r²SCAN-D4 against ωB97M-V": {"on_each_member's_sign": {"agree": 4, "disagree": 0}, "on_each_pair's_order": {"agree": 6, "disagree": 0}, "mean_difference": -0.275, "mean_absolute_difference_as_percent_of_the_mean_size": 16.2, "mean_absolute_difference_in_changes_between_members_as_percent_of_their_mean_size": 25.6}, "B2GP-PLYP-D3(BJ) against ωB97M-V": {"on_each_member's_sign": {"agree": 4, "disagree": 0}, "on_each_pair's_order": {"agree": 6, "disagree": 0}, "mean_difference": -0.0825, "mean_absolute_difference_as_percent_of_the_mean_size": 4.8, "mean_absolute_difference_in_changes_between_members_as_percent_of_their_mean_size": 8.3}}}, {"quantity": "the peak of the total cross section for ionisation by electrons, in Å²", "methods_and_checks": ["The binary-encounter-Bethe (BEB) model, on PySCF's Hartree–Fock orbitals with its threshold moved to DFT's ionisation energy, or on G₀W₀'s levels from ωB97X-D3(BJ). Both have core potentials beyond Ne. On 1 measured peak cross section of a transition metal's compound, BEB on Hartree–Fock's levels is off by 0.30 Å² (2.0%), but that is too few to judge."], "members": [{"member": "PdH(acac) (X = H)", "BEB on Hartree–Fock's levels": 19.0, "BEB on G₀W₀'s levels": 22.9}, {"member": "PdF(acac) (X = F)", "BEB on Hartree–Fock's levels": 18.4, "BEB on G₀W₀'s levels": 22.6}, {"member": "Pd(NH2)(acac) (X = NH2, amido)", "BEB on Hartree–Fock's levels": 21.2, "BEB on G₀W₀'s levels": 25.6}, {"member": "Pd(acac)2 (X = acac, acetylacetonato)", "BEB on Hartree–Fock's levels": 31.9, "BEB on G₀W₀'s levels": 38.8}], "agreement": {"BEB on G₀W₀'s levels against BEB on Hartree–Fock's levels": {"on_each_member's_sign": {"agree": 4, "disagree": 0}, "on_each_pair's_order": {"agree": 6, "disagree": 0}, "mean_difference": 4.85, "mean_absolute_difference_as_percent_of_the_mean_size": 21.4, "mean_absolute_difference_in_changes_between_members_as_percent_of_their_mean_size": 21.5}}}, {"quantity": "the mean static electronic polarisability, in Å³", "methods_and_checks": ["ωB97M-V without its VV10 term, in PySCF, with all electrons in x2c-TZVPPall and diffuse functions. The polarisability is the electronic part alone, from the dipole in small static fields. The check that follows covers only the members that are marked as within it. On 16 measured polarisabilities (of hydrides, halides, three metallocenes and OsO4), ωB97M-V is off by a mean of 0.31 Å³ (3.6%), which passes the limit of 6% that was set beforehand, as do its trends."], "members": [{"member": "PdH(acac) (X = H)", "ωB97M-V": 15.9}, {"member": "PdF(acac) (X = F)", "ωB97M-V": 15.4}, {"member": "Pd(NH2)(acac) (X = NH2, amido)", "ωB97M-V": 17.9}, {"member": "Pd(acac)2 (X = acac, acetylacetonato)", "ωB97M-V": 26.9}]}]}